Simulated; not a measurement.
{"formula": "C2H6Br2SSe", "space_group": "P2_1/c", "property": "Bader charges", "method": {"name": "r²SCAN+rVV10, with Bader's analysis of the density", "program": "our DFT code", "known_error": "In our tests on over 100 crystals, our DFT code's and VASP's mean charges of an element differed by 0.01 e in the median, and by about 0.3 e at most, in perchlorates, where our DFT code's match a calculation with all the electrons."}, "notes": ["Sites are numbered by element in the order of the structure's list, and are given only where an element's atoms differ by 0.05 e or more.", "A Bader charge is not an oxidation state: in a salt it's usually smaller, and in an alloy it also counts how the atoms share the space.", "Our own script averages the atoms' charges, and gives any maximum of the density on a bond between two like atoms of a non-metal or metalloid to those atoms.", "The remaining notes are on the crystal's structure and ground state.", "In a crystal of molecules, the gap in r²SCAN+rVV10 was typically 35 to 45% narrower than by G₀W₀ in our tests."], "values": {"mean_charges_e": {"C": -0.18, "H": 0.11, "Se": 0.37, "S": 0.2, "Br": -0.43}, "charges_of_unlike_sites_e": {"Br1": -0.37, "Br2": -0.49}, "mean_basin_volumes_Å3": {"C": 10.6, "H": 5.9, "Se": 25.8, "S": 19.6, "Br": 37.6}}, "structure": {"cell": {"a": 6.515, "b": 6.935, "c": 16.026, "beta": 101.05}, "sites": [["C", "4e", 0.1328, 0.0681, 0.1635], ["C", "4e", 0.1811, 0.7051, 0.9276], ["H", "4e", 0.0587, 0.5988, 0.93], ["H", "4e", 0.1056, 0.5365, 0.6119], ["H", "4e", 0.1915, 0.6893, 0.4786], ["H", "4e", 0.197, 0.5001, 0.7239], ["H", "4e", 0.2359, 0.1841, 0.1508], ["H", "4e", 0.3302, 0.6338, 0.9286], ["Se", "4e", 0.3327, 0.0726, 0.826], ["S", "4e", 0.1088, 0.6796, 0.3263], ["Br", "4e", 0.2756, 0.1996, 0.9649], ["Br", "4e", 0.3789, 0.5616, 0.1716]], "relaxed_in": "r²SCAN+rVV10", "starting_structure": "a measured one from the Crystallography Open Database"}, "ground_state": {"method": "r²SCAN+rVV10", "program": "our DFT code", "energy_above_hull_meV_per_atom": 8, "magnetic_order": "none"}, "run_times": {"this_property": ["Our DFT code, r²SCAN+rVV10 single point with Bader charges (48 atoms, 60 k-points): 30 s on 16 vCPUs (Intel Xeon)."]}}